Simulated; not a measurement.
{"formula": "Al2TiBr8", "space_group": "C2/c", "property": "band gap and magnetic moments under pressure", "method": {"name": "r²SCAN+U+rVV10 (U = 1.4 eV on Ti), from cells of slightly less and more volume with the shape and atoms relaxed, at 0 K", "program": "dft", "known_error": "In our tests of r²SCAN on nine mostly stiff crystals without moments, the gap's dE/d ln V was on average 1.0 eV from the measured one and its dE/dP 7 meV per GPa, though a soft crystal's error per GPa can be many times that, and those tests say nothing of a magnet's slopes."}, "notes": ["Its molecules, chains or layers are only weakly bound to one another, so the modulus, and any slope per GPa, is rough.", "The remaining notes are on the crystal's structure and ground state.", "In our tests on five chlorides and bromides, the gap in r²SCAN with a U was up to 1.5 eV too narrow.", "r²SCAN+U+rVV10 can choose the wrong magnetic order, or give one to a crystal that really has none."], "caution": "Some of these results are doubtful; see the notes after them.", "values": {"gap_slope_with_pressure_meV_per_GPa": -68.0, "gap_slope_with_log_volume_eV": 0.78, "least_direct_gap_slope_with_log_volume_eV": 0.55, "log_moment_slope_with_log_volume": 0.0, "hydrostatic_bulk_modulus_GPa": 11.5}, "structure": {"cell": {"a": 18.126, "b": 7.93, "c": 12.481, "beta": 131.56}, "sites": [["Al", "8f", 0.0896, 0.2552, 0.0332], ["Ti", "4e", 0, 1.0095, 0.25], ["Br", "8f", 0.0709, 0.2396, 0.6887], ["Br", "8f", 0.0896, 0.2594, 0.2209], ["Br", "8f", 0.1597, 0.0066, 0.0347], ["Br", "8f", 0.1692, 0.4878, 0.0515]], "relaxed_in": "r²SCAN+U+rVV10 (U = 1.4 eV on Ti)", "starting_structure": "a calculated one from the Materials Project"}, "ground_state": {"method": "r²SCAN+U+rVV10", "program": "dft", "energy_above_hull_meV_per_atom": 0, "band_gap_eV": 2.36, "magnetic_order": "antiferromagnetic"}, "notes_on_the_results": {"notes": ["With 2% less and more volume (steps of 0.02 in ln V), and the shape and atoms relaxed, in the same magnetic order, the pressure changes by +0.25 and −0.21 GPa, which is a bulk modulus of 11.5 GPa. Each 1% of volume changes a by 0.28%, b by 0.41% and c by 0.13%, and the angles too.", "The r²SCAN+U+rVV10 gap changes by −16 meV when squeezed and by +15 meV when stretched, so dE/d ln V is 0.78 eV and dE/dP is −68.0 meV per GPa.", "The least direct gap changes by −12 meV when squeezed and by +10 meV when stretched, so its dE/d ln V is 0.55 eV and its dE/dP is −48.4 meV per GPa.", "The integral of the spin density's size, which is 0.19 μB per atom, changes by −0.01% when squeezed and by +0.01% when stretched, so d ln m/d ln V is 0.00.", "A slope of under 1 eV in the volume is within the method's error, so even its sign is unsure."]}, "run_times": {"this_property": ["r²SCAN+U+rVV10 relaxation in a fixed cell, 9 runs (22 atoms, 60 k-points, spin-polarised): from 46 s (1 step) to 2.4 min (5 steps) on 16 vCPUs (AMD EPYC), summing to 14 min.", "r²SCAN+U+rVV10 single point with band energies, 3 runs (22 atoms, 60 k-points, bands at 29 k-points, spin-polarised): 48 to 56 s each on 16 vCPUs (AMD EPYC), summing to 2.6 min.", "Together these used 4.5 vCPU-hours."]}}